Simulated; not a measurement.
{"material": "amorphous Ti₀.₆Y₀.₄O₁.₈ on monolayer WS₂", "family": "amorphous insulators on monolayer channels", "design": {"channel": "WS2", "host": "Ti", "guest": "Y", "share": 0.4, "nitrogen": 0}, "what": "one periodic stack of amorphous Ti₀.₆Y₀.₄O₁.₈ and monolayer WS₂, with two interfaces", "formula": "Ti24W12Y16H8O76S24", "method": "A stack is periodic, with one perfect trigonal prismatic sheet of 12 formula units between the two faces of a film of the insulator. The film was melted and quenched alone by the learned potential PET-MAD, with every mass set to 25 u, and four hydrogens on each face, which extra anions balance (two H₂O in an oxide). Restraints kept it within 21 Å, the anions apart, and each hydrogen on an anion near its face. That potential, with D3's dispersion, laid the sheet on the film and set the stack's height. Then r²SCAN+rVV10 relaxed its atoms for up to about eight steps at Γ, and r²SCAN at one other k-point lined up the sheet and the film's middle by the potentials at their atoms. The insulator's edges are medians over 6 cells of the glass alone, which PET-MAD quenched and r²SCAN relaxed. They are from PBE0 with 1/ε∞ of exact exchange, in one snapshot of PET-MAD's zero-point and 300 K vibrations. The sheet is cut from the 2H crystal, as r²SCAN+rVV10 relaxes that. Its edges are the free sheet's in HSE06, each moved as spin–orbit coupling moves r²SCAN's. The code is our DFT code, but for the crystal, the spin–orbit shifts and the glass's ε∞, which are VASP's.", "check_against_measurements": {"summary": "This method failed its check, against 20 barriers for holes by photoemission on MoS₂ and WS₂ of one or more layers. A change of insulator was 1.31 eV off (root mean square), where 0.5 was allowed and predicting no change gives 1.28. The values were 1.0 eV off, and the worst, one each of TiO₂ and ZnO, 2.5 eV. Three changes of channel on silica were 0.95 eV off, against 0.57. Six conduction edges by internal photoemission were from 0.4 eV too low to 1.4 eV too high. These figures are from before hydrogen was tethered to the anions in the melt. The channel's gap, which the barrier for electrons subtracts, is unchecked, as are the density, the permittivity and the bonds.", "properties": {}}, "caveats": ["The barriers rest on the dipoles of the film's faces, which the potential and the assumed amount of hydrogen set, and the standard errors leave that out. The potential feels no long-range field, and nothing keeps a film unpolarised. So a stack's barriers are for the film's middle, between faces whose own can differ by 2 eV. An insulator that is grown on a sheet may meet it quite differently, and its screening of the sheet's gap isn't included.", "A stack has a gap if r²SCAN gives it over 0.3 eV at its one k-point. The others are averaged in, and the mean is unsound if they are the majority.", "By our own rule, a cell is partly crystallised if its cations' strongest Bragg peak is over half a perfect crystal's. Glassy ones have 0.15 to 0.4 of it, and some lie between.", "The hybrid's gaps of these glasses can miss those of real films by about 2 eV either way. Silica's is 9.9 eV against a measured 8.9 (Afanas'ev and Stesmans, 2000).", "The quick quench leaves defects in some films, such as molecules of water, or silicon with under four anions."], "this_stack": {"electron_barrier_ev": 0.963, "hole_barrier_ev": 2.035, "r2scan_gap_at_one_k_point_ev": 2.381}, "mean_of_all_stacks": {"electron_barrier_ev": 1.082, "hole_barrier_ev": 1.915, "percent_with_a_gap": 100.0}, "partly_crystallised": false, "strongest_bragg_peak_of_the_cations": 0.25, "closest_pair_across_without_hydrogen": {"atoms": "S–O", "angstrom": 2.78}, "hydrogens_on_no_anion": 0, "oxygens_with_two_or_more_hydrogens": 0, "quench_ps": 13.8, "structure_from_learned_potential": {"lattice_angstrom": [[10.97, 0.0, 0.0], [-5.485, 9.5, 0.0], [0.0, 0.0, 23.645]], "sites_fractional": [["W", 0.1662, 0.6647, 0.0601], ["S", 0.8323, 0.33, 0.996], ["S", 0.8323, 0.3313, 0.1272], ["W", 0.3325, 0.9979, 0.0594], ["S", 0.9988, 0.663, 0.9943], ["S", 0.0004, 0.6659, 0.1262], ["W", 0.1655, 0.1643, 0.0601], ["S", 0.8324, 0.8308, 0.9941], ["S", 0.8338, 0.8317, 0.1264], ["W", 0.3346, 0.4987, 0.0618], ["S", 0.9992, 0.1659, 0.9945], ["S", 0.0001, 0.1645, 0.1267], ["W", 0.4993, 0.8309, 0.0601], ["S", 0.1687, 0.4972, 0.9964], ["S", 0.1664, 0.4994, 0.127], ["W", 0.5, 0.3309, 0.0603], ["S", 0.1655, 0.998, 0.9935], ["S", 0.1659, 0.9981, 0.1253], ["W", 0.6662, 0.6647, 0.0607], ["S", 0.3331, 0.3329, 0.9953], ["S", 0.333, 0.3294, 0.1263], ["W", 0.8331, 0.9977, 0.0604], ["S", 0.4991, 0.6637, 0.9946], ["S", 0.5003, 0.6664, 0.1273], ["W", 0.6648, 0.1643, 0.0608], ["S", 0.3328, 0.8305, 0.9935], ["S", 0.332, 0.8316, 0.1252], ["W", 0.8325, 0.4976, 0.0609], ["S", 0.4999, 0.1652, 0.9937], ["S", 0.497, 0.1629, 0.1263], ["W", 0.999, 0.8311, 0.0599], ["S", 0.6668, 0.4981, 0.9945], ["S", 0.666, 0.4979, 0.1267], ["W", 0.9994, 0.3308, 0.0614], ["S", 0.6661, 0.9984, 0.9945], ["S", 0.666, 0.9977, 0.126], ["Ti", 0.1078, 0.898, 0.4738], ["Ti", 0.5736, 0.5751, 0.3481], ["O", 0.2508, 0.3093, 0.5834], ["O", 0.7604, 0.8149, 0.8279], ["O", 0.4064, 0.5438, 0.5097], ["O", 0.243, 0.9242, 0.2395], ["O", 0.3024, 0.2469, 0.8647], ["O", 0.317, 0.194, 0.7527], ["O", 0.213, 0.43, 0.8031], ["O", 0.6386, 0.0131, 0.5731], ["O", 0.9351, 0.4468, 0.786], ["Ti", 0.0566, 0.7791, 0.7933], ["O", 0.522, 0.4289, 0.5765], ["O", 0.7056, 0.4752, 0.6673], ["Ti", 0.3928, 0.2314, 0.3684], ["O", 0.7456, 0.9456, 0.679], ["O", 0.2528, 0.3952, 0.2369], ["O", 0.9674, 0.1603, 0.6078], ["Y", 0.4998, 0.2571, 0.8309], ["O", 0.7284, 0.0005, 0.3135], ["O", 0.0802, 0.848, 0.5483], ["Ti", 0.3196, 0.4804, 0.4347], ["Ti", 0.1406, 0.5344, 0.7755], ["O", 0.251, 0.1782, 0.3098], ["O", 0.0081, 0.4496, 0.8988], ["Y", 0.0709, 0.3728, 0.5648], ["O", 0.8817, 0.1086, 0.4532], ["Ti", 0.6909, 0.0289, 0.4906], ["O", 0.2103, 0.8544, 0.7346], ["O", 0.858, 0.3901, 0.4013], ["Y", 0.3964, 0.8532, 0.8031], ["O", 0.5757, 0.2122, 0.7497], ["O", 0.0352, 0.9733, 0.4153], ["O", 0.8957, 0.653, 0.8476], ["Y", 0.8076, 0.7045, 0.6593], ["O", 0.8254, 0.2185, 0.6999], ["Y", 0.1317, 0.1938, 0.7975], ["Ti", 0.1869, 0.9643, 0.3039], ["O", 0.0041, 0.9264, 0.3038], ["Y", 0.4842, 0.3002, 0.6802], ["Y", 0.2571, 0.7322, 0.6639], ["O", 0.4706, 0.1489, 0.5498], ["O", 0.1004, 0.9552, 0.8014], ["O", 0.3214, 0.4592, 0.3495], ["O", 0.4173, 0.4653, 0.6784], ["O", 0.2573, 0.6022, 0.4283], ["O", 0.1613, 0.6924, 0.8216], ["Ti", 0.8819, 0.474, 0.8565], ["Y", 0.6961, 0.3657, 0.5717], ["O", 0.6193, 0.9822, 0.7735], ["O", 0.04, 0.9908, 0.687], ["O", 0.5828, 0.4921, 0.8061], ["O", 0.9179, 0.439, 0.5968], ["O", 0.957, 0.7271, 0.4466], ["Ti", 0.6932, 0.296, 0.4442], ["Y", 0.3282, 0.7141, 0.5151], ["Ti", 0.7348, 0.9068, 0.762], ["O", 0.1586, 0.091, 0.5026], ["Ti", 0.9421, 0.1384, 0.6872], ["O", 0.4998, 0.9126, 0.4764], ["Ti", 0.6284, 0.1052, 0.7095], ["O", 0.3431, 0.0354, 0.3533], ["O", 0.4479, 0.8668, 0.3618], ["O", 0.1415, 0.3421, 0.478], ["O", 0.0259, 0.6928, 0.6423], ["Y", 0.6473, 0.632, 0.509], ["O", 0.6093, 0.2023, 0.6424], ["Ti", 0.0664, 0.1588, 0.4439], ["O", 0.6541, 0.1069, 0.4142], ["Ti", 0.391, 0.4869, 0.6035], ["O", 0.3005, 0.0832, 0.6482], ["O", 0.5311, 0.5911, 0.4208], ["O", 0.7083, 0.3468, 0.8701], ["O", 0.4002, 0.0259, 0.8549], ["Ti", 0.2049, 0.019, 0.7154], ["O", 0.1065, 0.2607, 0.7125], ["O", 0.0889, 0.5959, 0.5135], ["Y", 0.8787, 0.4432, 0.6925], ["O", 0.9016, 0.6937, 0.7444], ["O", 0.1012, 0.5233, 0.7011], ["O", 0.5481, 0.6892, 0.299], ["Ti", 0.9931, 0.6499, 0.568], ["O", 0.4741, 0.7172, 0.8366], ["Ti", 0.9447, 0.812, 0.3663], ["O", 0.9049, 0.0587, 0.7696], ["Y", 0.0987, 0.0497, 0.5949], ["O", 0.4819, 0.1842, 0.4305], ["O", 0.8708, 0.8788, 0.5955], ["O", 0.5372, 0.3867, 0.3391], ["O", 0.4819, 0.9006, 0.2406], ["Ti", 0.1936, 0.3191, 0.3079], ["Ti", 0.4396, 0.9832, 0.413], ["Ti", 0.7499, 0.66, 0.7994], ["O", 0.3337, 0.6778, 0.7437], ["O", 0.2708, 0.57, 0.5986], ["Ti", 0.4799, 0.0267, 0.5987], ["O", 0.7102, 0.8746, 0.5108], ["O", 0.7635, 0.6726, 0.3549], ["O", 0.8126, 0.6108, 0.5625], ["O", 0.3306, 0.8511, 0.583], ["Y", 0.4339, 0.554, 0.7651], ["O", 0.0156, 0.3254, 0.2928], ["O", 0.4703, 0.9502, 0.6773], ["O", 0.2545, 0.8723, 0.4519], ["Y", 0.3898, 0.2697, 0.5096], ["Ti", 0.5568, 0.8616, 0.304], ["Ti", 0.7136, 0.89, 0.5974], ["O", 0.0658, 0.2157, 0.3718], ["O", 0.7482, 0.2398, 0.5067], ["O", 0.6471, 0.418, 0.4814], ["Y", 0.8554, 0.1876, 0.362], ["O", 0.5932, 0.7012, 0.6015], ["O", 0.0882, 0.776, 0.3481], ["Y", 0.0556, 0.6057, 0.4173], ["O", 0.3123, 0.2883, 0.4247], ["O", 0.6706, 0.7099, 0.7342], ["H", 0.0169, 0.3662, 0.2566], ["H", 0.5444, 0.9486, 0.2093], ["H", 0.3303, 0.919, 0.2382], ["H", 0.3384, 0.4843, 0.2331], ["H", 0.3215, 0.0057, 0.8791], ["H", 0.1047, 0.5244, 0.898], ["H", 0.5461, 0.7414, 0.8647], ["H", 0.3008, 0.284, 0.9016]]}, "structure_after_r2scan": {"lattice_angstrom": [[10.97, 0.0, 0.0], [-5.485, 9.5, 0.0], [0.0, 0.0, 23.645]], "sites_fractional": [["W", 0.1773, 0.6725, 0.0594], ["S", 0.8431, 0.3372, 0.9951], ["S", 0.8441, 0.3393, 0.1269], ["W", 0.3438, 0.0063, 0.0591], ["S", 0.0106, 0.6725, 0.9933], ["S", 0.0115, 0.6736, 0.1262], ["W", 0.1777, 0.1729, 0.0595], ["S", 0.8439, 0.8394, 0.9933], ["S", 0.8455, 0.8401, 0.1263], ["W", 0.3458, 0.5071, 0.0613], ["S", 0.0111, 0.1738, 0.9933], ["S", 0.0118, 0.1724, 0.1265], ["W", 0.5108, 0.8391, 0.0597], ["S", 0.1803, 0.5054, 0.9949], ["S", 0.1777, 0.5076, 0.1268], ["W", 0.5121, 0.3395, 0.0599], ["S", 0.1772, 0.0063, 0.9926], ["S", 0.1775, 0.0066, 0.1255], ["W", 0.6782, 0.6733, 0.0602], ["S", 0.3457, 0.3417, 0.9945], ["S", 0.3454, 0.3381, 0.1262], ["W", 0.8451, 0.0063, 0.0598], ["S", 0.5112, 0.6723, 0.9939], ["S", 0.5124, 0.6744, 0.1272], ["W", 0.6768, 0.1723, 0.0604], ["S", 0.3443, 0.8389, 0.9928], ["S", 0.343, 0.8393, 0.125], ["W", 0.8446, 0.5061, 0.0601], ["S", 0.5117, 0.1734, 0.9931], ["S", 0.5093, 0.1716, 0.1264], ["W", 0.011, 0.8396, 0.0595], ["S", 0.6784, 0.507, 0.9936], ["S", 0.6781, 0.5062, 0.1265], ["W", 0.0114, 0.3394, 0.0605], ["S", 0.6778, 0.0063, 0.9936], ["S", 0.678, 0.0057, 0.126], ["Ti", 0.1044, 0.8942, 0.4751], ["Ti", 0.5721, 0.571, 0.3485], ["O", 0.2468, 0.3057, 0.5839], ["O", 0.7547, 0.8098, 0.8272], ["O", 0.4035, 0.5372, 0.51], ["O", 0.2377, 0.9156, 0.24], ["O", 0.3009, 0.2509, 0.863], ["O", 0.3119, 0.1899, 0.7519], ["O", 0.21, 0.4274, 0.802], ["O", 0.6366, 0.0118, 0.5733], ["O", 0.9335, 0.4458, 0.786], ["Ti", 0.0542, 0.776, 0.7934], ["O", 0.5176, 0.4233, 0.5783], ["O", 0.7032, 0.472, 0.667], ["Ti", 0.3874, 0.2284, 0.368], ["O", 0.743, 0.9423, 0.6782], ["O", 0.2457, 0.3914, 0.2367], ["O", 0.9641, 0.1584, 0.6079], ["Y", 0.496, 0.2553, 0.8306], ["O", 0.7259, 0.9977, 0.3152], ["O", 0.0773, 0.8445, 0.5494], ["Ti", 0.317, 0.4762, 0.435], ["Ti", 0.1396, 0.5339, 0.7756], ["O", 0.2478, 0.1754, 0.3096], ["O", 0.0101, 0.4632, 0.9004], ["Y", 0.0684, 0.3699, 0.5645], ["O", 0.8785, 0.1062, 0.4549], ["Ti", 0.6864, 0.0281, 0.4907], ["O", 0.2045, 0.8492, 0.734], ["O", 0.8549, 0.3884, 0.4033], ["Y", 0.3952, 0.8501, 0.8057], ["O", 0.5701, 0.2092, 0.7496], ["O", 0.0297, 0.9685, 0.4167], ["O", 0.8913, 0.6485, 0.8466], ["Y", 0.8043, 0.7016, 0.6585], ["O", 0.8211, 0.2169, 0.7002], ["Y", 0.1275, 0.1899, 0.7967], ["Ti", 0.1826, 0.9584, 0.3042], ["O", 0.0002, 0.9238, 0.305], ["Y", 0.4802, 0.2984, 0.6805], ["Y", 0.2552, 0.7301, 0.6643], ["O", 0.467, 0.1458, 0.5498], ["O", 0.0965, 0.9519, 0.8018], ["O", 0.3167, 0.4526, 0.3498], ["O", 0.4137, 0.4628, 0.6792], ["O", 0.2552, 0.5988, 0.429], ["O", 0.1605, 0.6917, 0.8227], ["Ti", 0.8766, 0.4704, 0.8559], ["Y", 0.6921, 0.363, 0.5725], ["O", 0.6147, 0.9773, 0.7727], ["O", 0.0366, 0.987, 0.687], ["O", 0.5803, 0.4877, 0.8037], ["O", 0.9158, 0.4369, 0.5966], ["O", 0.9539, 0.7236, 0.4472], ["Ti", 0.6886, 0.294, 0.4447], ["Y", 0.3255, 0.7103, 0.5154], ["Ti", 0.7315, 0.9031, 0.7606], ["O", 0.1557, 0.0875, 0.5032], ["Ti", 0.936, 0.1352, 0.6868], ["O", 0.4944, 0.9128, 0.4775], ["Ti", 0.6239, 0.1032, 0.7097], ["O", 0.3374, 0.0322, 0.354], ["O", 0.4474, 0.8656, 0.3627], ["O", 0.1393, 0.339, 0.4779], ["O", 0.021, 0.6873, 0.6427], ["Y", 0.6443, 0.6281, 0.5086], ["O", 0.6047, 0.199, 0.6425], ["Ti", 0.0631, 0.1548, 0.444], ["O", 0.6511, 0.1053, 0.4147], ["Ti", 0.3875, 0.4833, 0.6042], ["O", 0.2974, 0.0799, 0.6479], ["O", 0.5282, 0.587, 0.4209], ["O", 0.7034, 0.3414, 0.8697], ["O", 0.3906, 0.0236, 0.8532], ["Ti", 0.2015, 0.0149, 0.715], ["O", 0.1017, 0.2564, 0.712], ["O", 0.0867, 0.5931, 0.5137], ["Y", 0.8784, 0.4436, 0.6925], ["O", 0.8988, 0.6908, 0.7437], ["O", 0.1004, 0.5215, 0.7012], ["O", 0.5456, 0.6858, 0.3005], ["Ti", 0.9894, 0.6448, 0.5684], ["O", 0.4715, 0.7129, 0.8385], ["Ti", 0.9421, 0.8092, 0.3669], ["O", 0.9011, 0.0554, 0.7691], ["Y", 0.0959, 0.0485, 0.5953], ["O", 0.4779, 0.1813, 0.4305], ["O", 0.8676, 0.8768, 0.5946], ["O", 0.5349, 0.383, 0.3394], ["O", 0.4799, 0.8981, 0.2415], ["Ti", 0.1886, 0.3154, 0.3077], ["Ti", 0.4363, 0.982, 0.4134], ["Ti", 0.7477, 0.657, 0.7983], ["O", 0.3316, 0.6773, 0.7447], ["O", 0.2684, 0.5673, 0.5981], ["Ti", 0.4766, 0.0238, 0.5987], ["O", 0.7011, 0.8687, 0.5105], ["O", 0.7619, 0.6677, 0.3558], ["O", 0.8092, 0.6078, 0.5629], ["O", 0.3285, 0.8471, 0.5831], ["Y", 0.4317, 0.5524, 0.7657], ["O", 0.0134, 0.3307, 0.2964], ["O", 0.467, 0.9475, 0.677], ["O", 0.2494, 0.8674, 0.4521], ["Y", 0.3859, 0.2671, 0.5103], ["Ti", 0.5549, 0.8586, 0.305], ["Ti", 0.7089, 0.885, 0.5958], ["O", 0.0603, 0.2085, 0.3716], ["O", 0.7433, 0.237, 0.5072], ["O", 0.641, 0.4148, 0.482], ["Y", 0.8525, 0.1872, 0.363], ["O", 0.5906, 0.6961, 0.6012], ["O", 0.0872, 0.7747, 0.3486], ["Y", 0.0544, 0.6045, 0.4173], ["O", 0.3064, 0.2823, 0.4252], ["O", 0.6677, 0.7071, 0.7331], ["H", 0.0154, 0.3763, 0.2613], ["H", 0.545, 0.9577, 0.2127], ["H", 0.325, 0.9099, 0.2392], ["H", 0.3296, 0.4826, 0.2337], ["H", 0.3074, 0.0049, 0.8741], ["H", 0.103, 0.5446, 0.896], ["H", 0.5512, 0.7412, 0.8631], ["H", 0.3027, 0.2992, 0.8974]]}, "definitions": "The barrier for holes is the channel's valence edge less the insulator's, and that for electrons is the insulator's conduction edge less the channel's. By our own rule, the glass's valence edge passes over one filled level for every 20 anions, which in oxides usually puts it 0.2 to 0.7 eV under the highest, and with nitrogen can put it further. Its conduction edge passes over up to as many empty levels that are spread over fewer than ten atoms.", "run_times": ["r²SCAN and HSE06 on the channel in our DFT code, 2 runs (3 to 12 atoms): 22 to 28 s each on 16 vCPUs (AMD EPYC, Intel Xeon).", "melt, quench and vibrations of the glass with PET-MAD, 6 runs (98 atoms): 1,936 to 2,183 s each on 4 vCPUs (AMD EPYC).", "r²SCAN relaxation of the glass in our DFT code, 6 runs (98 atoms): 217 to 572 s each on 16 vCPUs (AMD EPYC, Intel Xeon).", "levels of the glass in our DFT code, once with HSE06 and twice with dielectric-dependent PBE0, 6 runs (98 atoms): 278 to 451 s each on 16 vCPUs (AMD EPYC).", "melt and quench of the film with PET-MAD, 16 runs (124 atoms): 1,839 to 3,782 s each on 4 vCPUs (AMD EPYC).", "relaxation of the sheet on the film with PET-MAD and D3, 16 runs (160 atoms): 332 to 733 s each on 4 vCPUs (AMD EPYC, Intel Xeon).", "r²SCAN+rVV10 relaxation of the stack in our DFT code, 16 runs (160 atoms): 65 to 120 s each on 16 vCPUs (AMD EPYC, Intel Xeon)."]}